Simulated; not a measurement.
{"formula": "Nb2RhIrSn2", "space_group": "Pm", "property": "relaxed structure and formation energy", "method": {"name": "r²SCAN", "program": "dft", "known_error": "On alloys and other crystals with few anions or none in our tests, it missed measured formation enthalpies by 0.05 eV per atom and volumes by 1.5% on average. Its competing phases and elements may have used any of our builds. Put on one zero, their energies agreed within 0.13 meV per atom in nine of ten, but about one magnetic run in fifty ended in another state."}, "notes": ["A learned potential took the relaxation's first steps, and DFT finished it. No distortion of lower symmetry was looked for, except any that an order of spins or orbitals brings, so the crystal may be unstable against one.", "The values with spin–orbit coupling rest on a further run, with no atom moved. All the others leave it out.", "The hull is built from a list of measured and predicted phases of these elements, in the same method. Most of those were relaxed by a learned potential and then loosely by DFT, which in a few left the potential's cell as it was.", "In our tests the cohesive energies of 22 transition metals missed by 0.4 eV per atom on average, and a compound carries its elements' errors in proportion.", "A label such as Nb1 counts that element's sites, in the structure's order.", "The formation energy is relative to bcc Nb, fcc Rh, fcc Ir and grey Sn.", "Our list of phases has no other structure of this formula, so none was compared.", "In an intermetallic compound, boride, carbide or silicide of a transition metal, the gap in r²SCAN can be too wide as well as too narrow."], "structure": {"cell": {"a": 7.575, "b": 4.373, "c": 14.502, "beta": 100.02}, "sites": [["Nb", "1a", 0, 0, 0], ["Nb", "1a", 0.2492, 0, 0.7493], ["Nb", "1a", 0.4988, 0, 0.4987], ["Nb", "1a", 0.7495, 0, 0.2492], ["Nb", "1b", 0.0013, 0.5, 0.4998], ["Nb", "1b", 0.2508, 0.5, 0.2499], ["Nb", "1b", 0.5007, 0.5, 1], ["Nb", "1b", 0.7512, 0.5, 0.7497], ["Rh", "1a", 0.0626, 0, 0.1874], ["Rh", "1a", 0.5628, 0, 0.6868], ["Rh", "1a", 0.8125, 0, 0.4366], ["Rh", "1b", 0.563, 0.5, 0.1875], ["Ir", "1a", 0.3129, 0, 0.9373], ["Ir", "1b", 0.0624, 0.5, 0.6868], ["Ir", "1b", 0.3125, 0.5, 0.4366], ["Ir", "1b", 0.8128, 0.5, 0.9374], ["Sn", "1a", 0.1216, 0, 0.3734], ["Sn", "1a", 0.3755, 0, 0.1262], ["Sn", "1a", 0.6245, 0, 0.8731], ["Sn", "1a", 0.8715, 0, 0.623], ["Sn", "1b", 0.1256, 0.5, 0.8748], ["Sn", "1b", 0.3786, 0.5, 0.6254], ["Sn", "1b", 0.6281, 0.5, 0.3743], ["Sn", "1b", 0.8759, 0.5, 0.1263]], "relaxed_in": "r²SCAN", "before_relaxation": {"source": "a calculated one from the Open Quantum Materials Database", "space_group": "Pm", "cell": {"a": 7.616, "b": 4.397, "c": 14.581, "beta": 100.02}, "sites": [["Nb", "1a", 0, 0, 0], ["Nb", "1a", 0.2492, 0, 0.7496], ["Nb", "1a", 0.4988, 0, 0.4991], ["Nb", "1a", 0.7497, 0, 0.2495], ["Nb", "1b", 0.0013, 0.5, 0.5001], ["Nb", "1b", 0.2506, 0.5, 0.2501], ["Nb", "1b", 0.5004, 0.5, 0.9999], ["Nb", "1b", 0.7512, 0.5, 0.75], ["Rh", "1a", 0.0625, 0, 0.1876], ["Rh", "1a", 0.5628, 0, 0.6871], ["Rh", "1a", 0.8125, 0, 0.437], ["Rh", "1b", 0.563, 0.5, 0.1877], ["Ir", "1a", 0.3127, 0, 0.9375], ["Ir", "1b", 0.0624, 0.5, 0.6871], ["Ir", "1b", 0.3126, 0.5, 0.437], ["Ir", "1b", 0.8127, 0.5, 0.9374], ["Sn", "1a", 0.1219, 0, 0.3738], ["Sn", "1a", 0.3756, 0, 0.1264], ["Sn", "1a", 0.6245, 0, 0.8734], ["Sn", "1a", 0.8718, 0, 0.6234], ["Sn", "1b", 0.1254, 0.5, 0.875], ["Sn", "1b", 0.3783, 0.5, 0.6257], ["Sn", "1b", 0.6279, 0.5, 0.3745], ["Sn", "1b", 0.8757, 0.5, 0.1263]]}}, "values": {"formation_energy_eV_per_atom": -0.616, "energy_above_hull_meV_per_atom": 0, "cohesive_energy_eV_per_atom": 5.94, "band_gap_eV": 0.82, "gap_is_direct": false, "least_direct_gap_eV": 0.87, "density_g_per_cm3": 10.09, "volume_Å3_per_atom": 19.71, "magnetic_order": "none", "formation_energy_with_spin_orbit_eV_per_atom": -0.614, "band_gap_with_spin_orbit_eV": 0.81, "least_direct_gap_with_spin_orbit_eV": 0.86, "dimensions_of_bonding": 3, "is_polar": true, "nearest_neighbours_Å": {"Rh–Sn": 2.66, "Nb–Ir": 2.67, "Nb–Rh": 2.67, "Ir–Sn": 2.68}, "neighbours": {"Nb1, Nb2 and Nb7": "1 Rh at 2.68 to 2.69 Å, 3 Ir at 2.68 to 2.69 Å and 6 Sn at 3.09 to 3.12 Å", "Nb3, Nb5 and Nb8": "2 Ir at 2.67 to 2.68 Å, 2 Rh at 2.68 to 2.69 Å and 6 Sn at 3.07 to 3.11 Å", "Nb4": "4 Rh (2 at 2.67 and 2 at 2.68 Å) and 6 Sn (2 at 3.07 and 4 at 3.08 Å)", "Nb6": "1 Ir at 2.67 Å, 3 Rh at 2.68 Å and 6 Sn (3 at 3.08, 2 at 3.09 and 1 at 3.10 Å)", "Rh1, Rh2, Rh3 and Rh4": "4 Sn at 2.66 to 2.67 Å and 4 Nb at 2.67 to 2.69 Å", "Ir1, Ir2, Ir3 and Ir4": "4 Sn at 2.68 to 2.70 Å and 4 Nb at 2.67 to 2.69 Å", "Sn1, Sn4 and Sn6": "2 Rh at 2.66 Å, 2 Ir at 2.69 to 2.70 Å and 6 Nb at 3.07 to 3.12 Å", "Sn2, Sn7 and Sn8": "3 Rh at 2.67 Å, 1 Ir at 2.70 Å and 6 Nb at 3.07 to 3.10 Å", "Sn3": "1 Rh at 2.66 Å, 3 Ir (1 at 2.68 and 2 at 2.69 Å) and 6 Nb (2 at 3.08, 1 at 3.09 and 3 at 3.11 Å)", "Sn5": "4 Ir (3 at 2.68 and 1 at 2.69 Å) and 6 Nb (4 at 3.09 and 2 at 3.10 Å)"}, "lowest_mixture_of_other_formulas": [{"formula": "NbIrSn", "space_group": "F-43m", "share_of_atoms": 0.5, "formation_energy_eV_per_atom": -0.651, "structure_is_by_analogy": true}, {"formula": "NbRhSn", "space_group": "F-43m", "share_of_atoms": 0.5, "formation_energy_eV_per_atom": -0.579}], "energy_above_that_mixture_meV_per_atom": 0}, "notes_on_the_results": {"notes": ["No moments survive from a start with parallel spins.", "The band gap is indirect, from the zone-boundary point k = (0, 0.5, 0) to Γ. The least direct gap lies at Γ. Here k is in the reciprocal axes of the conventional cell."]}, "run_times": {"relaxation_and_ground_state": ["The learned potential PET-MAD, first guess at the structure, which DFT may not use (24 atoms): 11 s on 4 vCPUs (AMD EPYC).", "r²SCAN single point, 3 runs (24 atoms): from 19 s (24 k-points, spin-polarised) to 34 s (96 k-points) on 16 vCPUs, summing to 77 s.", "r²SCAN single point (24 atoms, 30 k-points): 29 s on 4 vCPUs (AMD EPYC).", "r²SCAN relaxation (24 atoms, 40 k-points, 5 steps): 33 s on 16 vCPUs (AMD EPYC).", "r²SCAN single point with band energies, 2 runs (24 atoms, 60 k-points): 28 s (bands at 15 k-points) and 62 s (bands at 91 k-points) on 16 vCPUs (AMD EPYC).", "r²SCAN+SOC single point with band energies (24 atoms, 30 k-points, bands at 11 k-points): 59 s on 16 vCPUs (AMD EPYC).", "Together these used 72 vCPU-minutes."]}}